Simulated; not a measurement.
{"formula": "Ca2Cu4SnGe3", "space_group": "P-4m2", "property": "relaxed structure and formation energy", "method": {"name": "r²SCAN", "program": "dft", "known_error": "On alloys and other crystals with few anions or none in our tests, it missed measured formation enthalpies by 0.05 eV per atom and volumes by 1.5% on average. Its competing phases and elements may have used any of our builds. Put on one zero, their energies agreed within 0.13 meV per atom in nine of ten, but about one magnetic run in fifty ended in another state."}, "notes": ["A learned potential took the relaxation's first steps, and DFT finished it. No distortion of lower symmetry was looked for, except any that an order of spins or orbitals brings, so the crystal may be unstable against one.", "The values with spin–orbit coupling rest on a further run, with no atom moved. All the others leave it out.", "The hull is built from a list of measured and predicted phases of these elements, in the same method. Most of those were relaxed by a learned potential and then loosely by DFT, which in a few left the potential's cell as it was.", "In our tests the cohesive energies of 22 transition metals missed by 0.4 eV per atom on average, and a compound carries its elements' errors in proportion.", "The states at the Fermi level are averaged over about 0.1 eV.", "A label such as Cu1 counts that element's sites, in the structure's order.", "The formation energy is relative to fcc Ca, fcc Cu, grey Sn and diamond Ge.", "Our list of phases has no other structure of this formula, so none was compared.", "r²SCAN puts grey tin, the reference for Sn, about 0.1 eV per atom too far below white tin, the metal (against the real difference in Mehl et al., arXiv:2010.07168). So a metal's formation energy can be about 0.1 eV too high for each Sn atom, as our fit to measured intermetallics also finds, with a wide scatter. That changes its energy above the hull only where elemental Sn is a competing phase."], "values": {"formation_energy_eV_per_atom": -0.348, "energy_above_hull_meV_per_atom": 47, "cohesive_energy_eV_per_atom": 3.81, "band_gap_eV": 0.0, "states_at_fermi_level_per_eV_per_atom": 0.35, "unenhanced_sommerfeld_coefficient_mJ_per_K2_per_mol_of_atoms": 0.82, "density_g_per_cm3": 6.14, "volume_Å3_per_atom": 18.15, "magnetic_order": "none", "formation_energy_with_spin_orbit_eV_per_atom": -0.348, "band_gap_with_spin_orbit_eV": 0.0, "states_at_fermi_level_with_spin_orbit_per_eV_per_atom": 0.35, "dimensions_of_bonding": 3, "is_polar": false, "nearest_neighbours_Å": {"Cu–Ge": 2.38, "Cu–Sn": 2.59, "Ca–Ge": 3.16}, "neighbours": {"Ca": "6 Ge (4 at 3.16 and 2 at 3.48 Å), 8 Cu (4 at 3.20 and 4 at 3.21 Å) and 2 Sn at 3.48 Å [1 more Ge at 3.72 Å]", "Cu1 and Cu2": "4 Ge at 2.46 Å, 4 Cu at 2.95 Å and 4 Ca at 3.20 Å", "Cu3": "3 Ge (1 at 2.38 and 2 at 2.59 Å), 2 Sn at 2.59 Å and 4 Ca at 3.21 Å", "Sn": "4 Cu at 2.59 Å, 4 Ge at 2.95 Å and 4 Ca at 3.48 Å [distorted cuboctahedron]", "Ge1": "4 Cu at 2.59 Å, 4 Sn at 2.95 Å and 4 Ca at 3.48 Å [distorted cuboctahedron]", "Ge2": "5 Cu (1 at 2.38 and 4 at 2.46 Å) and 4 Ca at 3.16 Å [1 more Ca at 3.72 Å]"}, "shortest_distances_of_other_pairs_Å": {"Ge–Ge": 3.93}, "lowest_mixture_of_other_formulas": [{"formula": "CaCu2Ge2", "space_group": "I4/mmm", "share_of_atoms": 0.75, "formation_energy_eV_per_atom": -0.414, "structure_is_from": "the Materials Project"}, {"formula": "CaCu2Sn2", "space_group": "C2/m", "share_of_atoms": 0.25, "formation_energy_eV_per_atom": -0.338, "structure_is_from": "the Materials Project"}], "energy_above_that_mixture_meV_per_atom": 47}, "structure": {"cell": {"a": 4.176, "c": 10.411}, "sites": [["Ca", "2g", 0, 0.5, 0.2331], ["Cu", "1a", 0, 0, 0], ["Cu", "1b", 0.5, 0.5, 0], ["Cu", "2g", 0, 0.5, 0.647], ["Sn", "1c", 0.5, 0.5, 0.5], ["Ge", "1d", 0, 0, 0.5], ["Ge", "2g", 0, 0.5, 0.8754]], "relaxed_in": "r²SCAN", "before_relaxation": {"source": "a calculated one from the Alexandria database", "space_group": "P-4m2", "cell": {"a": 4.243, "c": 10.423}, "sites": [["Ca", "2g", 0, 0.5, 0.2331], ["Cu", "1a", 0, 0, 0], ["Cu", "1b", 0.5, 0.5, 0], ["Cu", "2g", 0, 0.5, 0.6469], ["Sn", "1c", 0.5, 0.5, 0.5], ["Ge", "1d", 0, 0, 0.5], ["Ge", "2g", 0, 0.5, 0.8771]]}}, "notes_on_the_results": {"notes": ["No lower state came from starting with parallel spins."]}, "run_times": {"relaxation_and_ground_state": ["The learned potential PET-MAD, first guess at the structure, which DFT may not use (10 atoms): 19 s on 4 vCPUs (AMD EPYC).", "r²SCAN single point, 5 runs (10 atoms): from 11 s (196 k-points, light settings) to 27 s (486 k-points) on 4 vCPUs (AMD EPYC), summing to 98 s.", "r²SCAN relaxation (10 atoms, 200 k-points, 4 steps): 26 s on 4 vCPUs (AMD EPYC).", "r²SCAN relaxation (10 atoms, 486 k-points, 5 steps): 17 s on 16 vCPUs (AMD EPYC).", "r²SCAN single point with band energies (10 atoms, 256 k-points, bands at 126 k-points): 15 s on 16 vCPUs (AMD EPYC).", "r²SCAN single point with density of states (10 atoms, 147 k-points, 1,176-point k-mesh for the density of states): 41 s on 4 vCPUs (AMD EPYC).", "r²SCAN+SOC single point with density of states (10 atoms, 147 k-points, 1,176-point k-mesh for the density of states): 42 s on 16 vCPUs (AMD EPYC).", "Together these used 32 vCPU-minutes."]}}